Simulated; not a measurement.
{"formula": "Rb2NaU2O7", "space_group": "Cmcm", "property": "effective masses", "method": {"name": "r²SCAN+U without spin–orbit coupling or phonons, as the bare bands' conductivity masses, averaged over each edge's carriers at 300 K", "program": "The DFT code and BoltzTraP2 26.3.1"}, "notes": ["A carrier's mass is the harmonic mean over directions.", "The distance to the next band is the least at one k-point, among the states within 0.1 eV of the edge.", "A density-of-states mass is that of one band with both spins which would hold as many carriers.", "The moments are held in their order, which a real crystal may have lost at 300 K. Another order, even of nearly the same energy, can halve or double a heavy mass.", "Values are capped at 50 mₑ. A heavier mass is only rough, and the interpolation's noise can make it far too light.", "These masses can depend strongly on the U, and with the same U two codes differed by a quarter in one of our tests. Real carriers in such a crystal may hop as small polarons, which are left out.", "In reality an actinide's 5f bands are much changed by spin–orbit coupling and by correlation, which are left out, so the figures for any edge that is made of them are only a rough guide.", "Coordinates of k are in the reciprocal axes of the conventional cell.", "The remaining notes are on the crystal's structure and ground state.", "The ground state's moments on uranium are the spins alone, without the orbital moments that spin–orbit coupling brings. The real moments on uranium, and their order, may be quite different, or they may vanish.", "In our tests on UO₂, CeO₂ and CeF₃, the gap in r²SCAN+U was about 1 to 3 eV too narrow (against the measured gaps in Chen and Kaltsoyannis, J. Phys. Chem. C 126, 11426, 2022; Lukens et al., Chemical Science, 2023; and Itoh et al., Journal of Luminescence, 2009).", "With spin–orbit coupling a gap in r²SCAN+U is usually too narrow, so it needn't be nearer the real one than the gap without.", "r²SCAN+U can choose the wrong magnetic order, or give one to a crystal that really has none.", "With a U, an order of the f orbitals can distort a crystal far more than it really does."], "caution": "Some of these results are doubtful; see the notes after them.", "structure": {"cell": {"a": 6.106, "b": 22.563, "c": 6.095}, "sites": [["Rb", "4c", 0, 0.0585, 0.25], ["Rb", "4c", 0, 0.4411, 0.25], ["Na", "4c", 0, 0.2406, 0.25], ["U", "4c", 0, 0.6555, 0.25], ["U", "4c", 0, 0.8427, 0.25], ["O", "4c", 0, 0.5677, 0.25], ["O", "4c", 0, 0.7515, 0.25], ["O", "4c", 0, 0.9294, 0.25], ["O", "16h", 0.2428, 0.16, 0.5011]], "relaxed_in": "r²SCAN+U (U = 1 eV on uranium)", "starting_structure": "a calculated one from the Alexandria database"}, "values": {"electron_mass_mₑ": "over 50", "electron_masses_by_direction_mₑ": {"along a": "over 50", "along c": "over 50", "along b": "over 50"}, "electron_density_of_states_mass_mₑ": 27, "effective_density_of_conduction_states_at_300_K_per_cm3": 3.4e+21, "conduction_bottom_at": "zone-boundary point k = (0, 1, 0)", "distance_to_the_next_conduction_band_of_its_spin_eV": 0.0, "distance_to_the_conduction_bottom_of_the_other_spin_eV": 0.04, "hole_mass_mₑ": "over 50", "hole_masses_by_direction_mₑ": {"along c": "over 50", "along a": "over 50", "along b": "over 50"}, "hole_density_of_states_mass_mₑ": 29, "effective_density_of_valence_states_at_300_K_per_cm3": 4e+21, "valence_top_at": "zone-boundary point k = (0.5, 0.5, 0.5)", "distance_to_the_next_valence_band_of_its_spin_eV": 0.0, "distance_to_the_valence_top_of_the_other_spin_eV": 0.97}, "ground_state": {"method": "r²SCAN+U", "program": "dft", "energy_above_hull_meV_per_atom": 66, "magnetic_order": "ferromagnetic"}, "notes_on_the_results": {"notes": ["Electrons, whose edge lies at the zone-boundary point k = (0, 1, 0): 540 mₑ along a, 540 along c and 13000 along b, with a harmonic mean of 800. Their density-of-states mass, that of one band with both spins which would hold as many carriers as all their valleys do, is 26.6 mₑ. At the edge's own wavevector, the next band of its spin lies 0.02 eV higher. Among the states within 0.1 eV of the edge, that vertical distance falls to zero. The other spin's edge lies about 0.04 eV higher.", "Holes, whose edge lies at the zone-boundary point k = (0.5, 0.5, 0.5): 970 mₑ along c, 990 along a and over 100000 along b, with a harmonic mean of 1500. Their density-of-states mass, that of one band with both spins which would hold as many carriers as all their valleys do, is 29.2 mₑ. Two bands of one spin meet at the edge, to within 5 meV. The other spin's edge lies about 0.97 eV lower.", "The gap of these bands, 1.35 eV, is well under HSE06's, 2.76, so their edges may be other states than the real ones, or have other shapes.", "The remaining notes are on the crystal's structure and ground state.", "The crystal's relaxation began in space group I4/mmm with 12 atoms in the primitive cell, and didn't keep that symmetry."], "on_the_method": {"known_error": "We have no test on magnets or on bands as narrow as its electrons' and holes', whose masses depend strongly on the functional and the U, and whose real carriers often hop as small polarons."}}, "run_times": {"this_property": ["r²SCAN+U single point with band energies, 5 runs (24 atoms, 100 k-points, spin-polarised): from 26 s (bands at 1 k-point) to 5.4 min (bands at 320 k-points) on 16 vCPUs, summing to 13 min.", "BoltzTraP2, band interpolation and Boltzmann transport (24 atoms, 14 bands, 35 irreducible k-points): 4 s on 4 vCPUs (AMD EPYC).", "Together these used 3.6 vCPU-hours."]}}